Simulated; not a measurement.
{"formula": "CaTaIr2", "space_group": "P4/mmm", "property": "electric field gradients and quadrupole couplings", "method": {"name": "r²SCAN", "program": "dft", "known_error": "These runs use's own PAW data, which differ from the ground state's."}, "notes": ["The gradients are for atoms at rest. Vzz is the tensor's principal value of largest size. A coupling is the size of eQVzz/h, for the isotope's tabulated quadrupole moment Q (Stone, IAEA, INDC(NDS)-0833, 2021).", "Spin–orbit coupling is left out, which can move the gradients at and beside Ta and Ir. In our tests it moved some heavy elements' by next to nothing, and Bi's in Bi₂Se₃ by over half."], "caution": "Some of these results are doubtful; see the notes after them.", "structure": {"cell": {"a": 3.131, "c": 7.473}, "sites": [["Ca", "1a", 0, 0, 0], ["Ta", "1b", 0, 0, 0.5], ["Ir", "2h", 0.5, 0.5, 0.2977]], "relaxed_in": "r²SCAN", "starting_structure": "a calculated one from the Alexandria database"}, "values": {"sites": {"Ca": {"Vzz_1e21_V_per_m2": -3.44, "asymmetry": 0.0, "isotope": "43Ca", "quadrupole_coupling_size_MHz": 3.39, "highest_NQR_line_MHz": 0.726}, "Ta": {"Vzz_1e21_V_per_m2": null}, "Ir": {"Vzz_1e21_V_per_m2": -7.42, "asymmetry": 0.0, "Vzz_axis": "along c", "isotope": "191Ir", "quadrupole_coupling_size_MHz": 146, "highest_NQR_line_MHz": 73.2}}}, "ground_state": {"method": "r²SCAN", "program": "dft", "energy_above_hull_meV_per_atom": 71, "magnetic_order": "none"}, "notes_on_the_results": {"notes": ["In 10²¹ V/m², Vzz comes out as −0.21 (asymmetry 0.00) at Ta. That isn't given as a value, since it changes much with the k-points.", "By Löwdin's projections in the DFT code, Ir's d orbitals hold 8.03 electrons, and dxy + dx²−y² − (dxz + dyz)/2 − dz² is −0.19, with z along the axis of Vzz. These counts move charge from anions to cations, so they compare only between sites with like neighbours, and to about 0.03 electron. A positive imbalance makes Vzz more positive, but uneven p orbitals, which aren't counted, often outweigh it.", "The gradient at Ir is less sure than the known error says.", "At Ca, a coarser mesh of k-points may change the gradient by up to a quarter, or by 0.04 × 10²¹ V/m² where it is small."]}, "run_times": {"this_property": ["r²SCAN single point with electric field gradients (4 atoms, 13,520 k-points): 2.4 min on 4 vCPUs (Intel Xeon).", "r²SCAN single point with electric field gradients on a coarser k-mesh as a check (4 atoms, 5,408 k-points): 46 s on 4 vCPUs (Intel Xeon).", "r²SCAN single point (4 atoms, 2,700 k-points): 21 s on 4 vCPUs (Intel Xeon).", "Together these used 14 vCPU-minutes."]}}